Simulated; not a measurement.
{"series": "Ions by the loss of F from WH₄₋ₙFₙ, in the gas", "what_changes": "the number of H ligands that F replaces, n", "about": "These values are gathered from the members' own records, and the series may have further members that aren't given here. A pair of members is compared in the methods that have both. The methods disagree on it if two put it in opposite orders, each by more than any stated margin, and it's otherwise too close to tell if one is within that margin. Signs are counted likewise. A percentage is null where the mean size is within the margin. Agreement between methods doesn't show that they're right.", "quantities": [{"quantity": "the threshold at 0 K of dissociative attachment, with the electron on what is lost, in eV", "methods_and_checks": ["A threshold is the least energy that an electron has to bring for the parts at rest, with no barrier or resonance calculated, and a negative one means that the step gives out energy. Single points in PySCF, in a triple-zeta basis with diffuse functions (quadruple zeta for CCSD(T)), on ωB97X-D3(BJ) structures, with a shared spin–orbit shift and, unless the value is vertical, zero-point energy. A member may never have been made. Each ion has the lowest form that any start reached. Other isomers weren't searched for, and may lie lower. Thresholds of attachment aren't checked against measurements."], "members": [{"member": "e⁻ + WH2F2 → WH2F + F⁻", "note": "The singlet of WH2F2 lies too close to its triplet to be sure of its spin.", "ωB97M-V": 2.5, "PBE0-D3(BJ)": 2.46, "r²SCAN-D4": 2.6, "B2GP-PLYP-D3(BJ)": 2.48, "CCSD(T)": 2.43}, {"member": "e⁻ + WHF3 → WHF2 + F⁻", "note": "The doublet of WHF2 lies too close to its quartet to be sure of its spin.", "ωB97M-V": 2.27, "PBE0-D3(BJ)": 2.23, "r²SCAN-D4": 2.38, "B2GP-PLYP-D3(BJ)": 2.23, "CCSD(T)": 2.18}, {"member": "e⁻ + WF4 → WF3 + F⁻", "note": "The doublet of WF3 lies too close to its quartet to be sure of its spin.", "ωB97M-V": 2.17, "PBE0-D3(BJ)": 1.98, "r²SCAN-D4": 2.27, "B2GP-PLYP-D3(BJ)": 2.12, "CCSD(T)": 2.11}], "agreement": {"margin": 0.05, "all methods": {"on_each_member's_sign": {"agree": 3, "disagree": 0}, "on_each_pair's_order": {"agree": 3, "disagree": 0}}, "PBE0-D3(BJ) against ωB97M-V": {"on_each_member's_sign": {"agree": 3, "disagree": 0}, "on_each_pair's_order": {"agree": 3, "disagree": 0}, "mean_difference": -0.09, "mean_absolute_difference_as_percent_of_the_mean_size": 3.9, "mean_absolute_difference_in_changes_between_members_as_percent_of_their_mean_size": 45.5}, "r²SCAN-D4 against ωB97M-V": {"on_each_member's_sign": {"agree": 3, "disagree": 0}, "on_each_pair's_order": {"agree": 3, "disagree": 0}, "mean_difference": 0.103, "mean_absolute_difference_as_percent_of_the_mean_size": 4.5, "mean_absolute_difference_in_changes_between_members_as_percent_of_their_mean_size": 3.0}, "B2GP-PLYP-D3(BJ) against ωB97M-V": {"on_each_member's_sign": {"agree": 3, "disagree": 0}, "on_each_pair's_order": {"agree": 3, "disagree": 0}, "mean_difference": -0.0367, "mean_absolute_difference_as_percent_of_the_mean_size": 1.6, "mean_absolute_difference_in_changes_between_members_as_percent_of_their_mean_size": 9.1}, "CCSD(T) against ωB97M-V": {"on_each_member's_sign": {"agree": 3, "disagree": 0}, "on_each_pair's_order": {"agree": 3, "disagree": 0}, "mean_difference": -0.0733, "mean_absolute_difference_as_percent_of_the_mean_size": 3.2, "mean_absolute_difference_in_changes_between_members_as_percent_of_their_mean_size": 9.1}}}, {"quantity": "the threshold at 0 K of dissociative ionisation, in eV", "methods_and_checks": ["A threshold is the least energy that an electron has to bring for the parts at rest, with no barrier or resonance calculated, and a negative one means that the step gives out energy. Single points in PySCF, in a triple-zeta basis with diffuse functions (quadruple zeta for CCSD(T)), on ωB97X-D3(BJ) structures, with a shared spin–orbit shift and, unless the value is vertical, zero-point energy. A member may never have been made. Each ion has the lowest form that any start reached. Other isomers weren't searched for, and may lie lower. The check that follows covers only the members that are marked as within it. On 16 measured thresholds of dissociative ionisation (of halomethanes, three hydrides and three carbonyls), ωB97M-V is off by a mean of 0.25 eV (2.1%), which passes the limit of 3% that was set beforehand, as do its trends."], "members": [{"member": "e⁻ + WH2F2 → WH2F⁺ + F + 2 e⁻", "note": "The singlet of WH2F2 lies too close to its triplet to be sure of its spin.", "ωB97M-V": 14.34, "PBE0-D3(BJ)": 14.22, "r²SCAN-D4": 14.39, "B2GP-PLYP-D3(BJ)": 14.3, "CCSD(T)": 14.28}, {"member": "e⁻ + WHF3 → WHF2⁺ + F + 2 e⁻", "ωB97M-V": 13.81, "PBE0-D3(BJ)": 13.68, "r²SCAN-D4": 13.79, "B2GP-PLYP-D3(BJ)": 13.73, "CCSD(T)": 13.71}, {"member": "e⁻ + WF4 → WF3⁺ + F + 2 e⁻", "note": "The methods disagree on the spin of WF3⁺: the triplet is lower in PBE0-D3(BJ) and B2GP-PLYP-D3(BJ), by up to 0.09 eV. The relaxed WF3⁺ is taken as the singlet in every method. In ωB97M-V, WF3⁺ is a mixture of spins (⟨S²⟩ is 0.47, against 0.00 for a pure singlet), and no energy is corrected for that.", "ωB97M-V": 13.88, "PBE0-D3(BJ)": 13.72, "r²SCAN-D4": 13.83, "B2GP-PLYP-D3(BJ)": 13.9, "CCSD(T)": 13.96}], "agreement": {"margin": 0.05, "all methods": {"on_each_member's_sign": {"agree": 3, "disagree": 0}, "on_each_pair's_order": {"agree": 2, "disagree": 0, "too_close_to_tell": 1}}, "PBE0-D3(BJ) against ωB97M-V": {"on_each_member's_sign": {"agree": 3, "disagree": 0}, "on_each_pair's_order": {"agree": 2, "disagree": 0, "too_close_to_tell": 1}, "mean_difference": -0.137, "mean_absolute_difference_as_percent_of_the_mean_size": 1.0, "mean_absolute_difference_in_changes_between_members_as_percent_of_their_mean_size": 7.5}, "r²SCAN-D4 against ωB97M-V": {"on_each_member's_sign": {"agree": 3, "disagree": 0}, "on_each_pair's_order": {"agree": 2, "disagree": 0, "too_close_to_tell": 1}, "mean_difference": -0.00667, "mean_absolute_difference_as_percent_of_the_mean_size": 0.3, "mean_absolute_difference_in_changes_between_members_as_percent_of_their_mean_size": 18.9}, "B2GP-PLYP-D3(BJ) against ωB97M-V": {"on_each_member's_sign": {"agree": 3, "disagree": 0}, "on_each_pair's_order": {"agree": 3, "disagree": 0}, "mean_difference": -0.0333, "mean_absolute_difference_as_percent_of_the_mean_size": 0.3, "mean_absolute_difference_in_changes_between_members_as_percent_of_their_mean_size": 18.9}, "CCSD(T) against ωB97M-V": {"on_each_member's_sign": {"agree": 3, "disagree": 0}, "on_each_pair's_order": {"agree": 3, "disagree": 0}, "mean_difference": -0.0267, "mean_absolute_difference_as_percent_of_the_mean_size": 0.6, "mean_absolute_difference_in_changes_between_members_as_percent_of_their_mean_size": 34.0}}}, {"quantity": "the threshold at 0 K of dissociative attachment, with the electron on what remains, in eV", "methods_and_checks": ["A threshold is the least energy that an electron has to bring for the parts at rest, with no barrier or resonance calculated, and a negative one means that the step gives out energy. Single points in PySCF, in a triple-zeta basis with diffuse functions (quadruple zeta for CCSD(T)), on ωB97X-D3(BJ) structures, with a shared spin–orbit shift and, unless the value is vertical, zero-point energy. A member may never have been made. Each ion has the lowest form that any start reached. Other isomers weren't searched for, and may lie lower. Thresholds of attachment aren't checked against measurements."], "members": [{"member": "e⁻ + WH2F2 → WH2F⁻ + F", "note": "The singlet of WH2F2 lies too close to its triplet to be sure of its spin.", "ωB97M-V": 4.83, "PBE0-D3(BJ)": 4.63, "r²SCAN-D4": 4.87, "B2GP-PLYP-D3(BJ)": 4.87, "CCSD(T)": 4.67}, {"member": "e⁻ + WHF3 → WHF2⁻ + F", "note": "The singlet of WHF2⁻ lies too close to its triplet to be sure of its spin.", "ωB97M-V": 4.41, "PBE0-D3(BJ)": 4.44, "r²SCAN-D4": 4.63, "B2GP-PLYP-D3(BJ)": 4.42, "CCSD(T)": 4.3}, {"member": "e⁻ + WF4 → WF3⁻ + F", "ωB97M-V": 4.25, "PBE0-D3(BJ)": 4.11, "r²SCAN-D4": 4.45, "B2GP-PLYP-D3(BJ)": 4.22, "CCSD(T)": 4.14}], "agreement": {"margin": 0.05, "all methods": {"on_each_member's_sign": {"agree": 3, "disagree": 0}, "on_each_pair's_order": {"agree": 3, "disagree": 0}}, "PBE0-D3(BJ) against ωB97M-V": {"on_each_member's_sign": {"agree": 3, "disagree": 0}, "on_each_pair's_order": {"agree": 3, "disagree": 0}, "mean_difference": -0.103, "mean_absolute_difference_as_percent_of_the_mean_size": 2.7, "mean_absolute_difference_in_changes_between_members_as_percent_of_their_mean_size": 39.7}, "r²SCAN-D4 against ωB97M-V": {"on_each_member's_sign": {"agree": 3, "disagree": 0}, "on_each_pair's_order": {"agree": 3, "disagree": 0}, "mean_difference": 0.153, "mean_absolute_difference_as_percent_of_the_mean_size": 3.4, "mean_absolute_difference_in_changes_between_members_as_percent_of_their_mean_size": 31.0}, "B2GP-PLYP-D3(BJ) against ωB97M-V": {"on_each_member's_sign": {"agree": 3, "disagree": 0}, "on_each_pair's_order": {"agree": 3, "disagree": 0}, "mean_difference": 0.00667, "mean_absolute_difference_as_percent_of_the_mean_size": 0.6, "mean_absolute_difference_in_changes_between_members_as_percent_of_their_mean_size": 12.1}, "CCSD(T) against ωB97M-V": {"on_each_member's_sign": {"agree": 3, "disagree": 0}, "on_each_pair's_order": {"agree": 3, "disagree": 0}, "mean_difference": -0.127, "mean_absolute_difference_as_percent_of_the_mean_size": 2.8, "mean_absolute_difference_in_changes_between_members_as_percent_of_their_mean_size": 8.6}}}]}